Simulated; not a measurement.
{"material": "amorphous SiO₂/largely crystalline HfO₂ with an oxide layer of 50% La and 50% Sc", "family": "dipole layers between amorphous silica and largely crystalline hafnia", "design": {"dopant": "La", "codopant": "Sc", "share": 50}, "added_cations_1e14_per_cm2": {"La": 3.63, "Sc": 3.63}, "method": "Learned potentials made this structure. NEP89 quenched the two films, and PET-MAD relaxed them, and then, with every mass set to 25 u, melted the middle of the stack at 5000 K, held it at 3200 K for 4.5 ps, cooled it to 1400 K in 9 ps and then to 100 K, and relaxed it. r²SCAN at 500 eV (PAW, Γ point, dipole correction) then relaxed it for up to 12 steps, towards 0.12 eV/Å. Atoms tagged 0 stayed where the potentials put them, and those tagged 2 moved as one body. The undoped stacks' and crystalline oxides' values were calculated beforehand in the DFT code, with the same PAW files. A threshold shift is the vacuum step of a blank, which is the same stack with a layer of HfO₂, less this stack's.", "check_against_measurements": "This method missed its check: for six elements, differences between mean shifts were 0.32 V off, where 0.25 was allowed and predicting no change gives 0.44. That supports a large change's direction, and not its size. The other quantities are unchecked. Measured with Sc alone, in other stacks: −0.05 V for a whole film of its oxide, with fixed charge taken out (Adachi et al., ECS Transactions 11(4), 157, 2007).", "limits": "There is no silicon channel, gate metal or fixed charge, and the layer was put at the interface by hand. The potentials have no explicit long-range electrostatics. PET-MAD's energies favour large dipoles more than r²SCAN's do, so it probably exaggerates differences between layers. The slab's free faces can set its gap. The melt's height is fixed by an assumed volume for each oxide, which the added thickness mostly repeats.", "note": "This is one small glass. Its step scatters from glass to glass by 0.6 to 1.2 V, depending on the layer, so only the mean of many is a prediction. A state's shares are as the DFT code divides it among the atoms, and another division would give other shares.", "zero_of_the_shifts": "The blank only adds HfO₂ to HfO₂, which should shift nothing, yet its vacuum step lies 0.26 ± 0.05 V from that of the stack with no layer, for an unknown cause. So the zero of these shifts is unsure by about that much, and those from the blank were mostly more negative than the measured ones.", "threshold_shift_of_all_cells_V": {"mean": -0.437, "standard_error": 0.065, "cells": 128, "mean_from_the_stack_with_no_layer": -0.172}, "r2SCAN": {"vacuum_step_hafnia_less_silica_eV": -1.587, "slab_gap_eV": 4.399, "highest_filled_state_shares": {"O": 0.95, "Si": 0.03, "Hf": 0.0, "La": 0.02, "Sc": 0.0}, "lowest_empty_state_shares": {"O": 0.33, "Si": 0.0, "Hf": 0.25, "La": 0.06, "Sc": 0.35}, "threshold_shift_V": 0.205, "largest_force_left_eV_per_angstrom": 0.309, "dopants": {"La": {"effective_coordination_number": 4.97, "oxygen_bond_angstrom": 2.386, "share_of_its_oxygens_on_Si": 0.52, "share_of_its_oxygens_on_Hf": 0.48}, "Sc": {"effective_coordination_number": 5.22, "oxygen_bond_angstrom": 2.11, "share_of_its_oxygens_on_Si": 0.26, "share_of_its_oxygens_on_Hf": 0.68}}, "Si_O_Si_bridges": 42, "oxygens_on_one_Si": 12, "O_O_bonds": 0}, "structure_from_the_learned_potentials": {"cell_angstrom": [10.5, 10.5, 29.0], "elements": "O O O O O O O O Si O Si O O O Si O Si O O Si O Si O O Si Si Si O O O Si O O O Si O Si O O O Si O O O O O O O O Si Si Si Si O Si O O O O Si O O Si O Si O Si O O O Si Si Hf O O Hf Hf O O O O Hf O O O O O Hf O Hf O O O O Hf O O Hf O Hf O Hf O O O O O O Hf O O O O Hf Hf Hf O Hf O O Hf O O O Hf O Hf O O O Hf Hf O O Hf O Hf O O O Hf O Hf O O La La O La O La O O Sc O O Sc O O Sc O O O Sc", "tags": "00101010110110110010100000011110010101010110100010100010111100111010101121212222121221211112112121121212221122221211212211212212212211211112121111111111111111111111", "positions_angstrom": [[5.346, 7.885, 5.445], [6.791, 5.822, 5.846], [8.619, 10.232, 10.082], [0.037, 2.566, 6.661], [8.364, 8.204, 12.557], [3.437, 4.273, 8.08], [8.22, 6.91, 10.273], [1.665, 0.792, 5.693], [3.993, 8.948, 11.446], [7.223, 4.65, 9.855], [1.586, 2.216, 6.455], [6.01, 6.172, 11.779], [0.66, 9.774, 10.133], [2.336, 8.826, 7.191], [7.181, 10.349, 9.339], [1.728, 3.475, 9.856], [7.77, 0.373, 6.294], [4.191, 5.452, 5.822], [6.426, 5.491, 14.317], [1.474, 7.513, 7.668], [4.117, 0.049, 11.254], [8.383, 5.905, 6.115], [7.542, 0.557, 7.889], [5.347, 9.317, 7.642], [9.937, 8.491, 5.905], [5.214, 8.133, 8.756], [2.143, 9.734, 5.83], [8.594, 5.633, 12.226], [8.054, 10.129, 14.201], [4.215, 8.147, 10.002], [9.994, 0.283, 10.675], [5.153, 6.782, 7.841], [8.458, 3.424, 7.98], [9.865, 0.891, 16.567], [2.932, 2.97, 8.895], [4.077, 2.298, 9.816], [5.375, 6.476, 6.244], [10.31, 8.692, 14.188], [8.534, 5.994, 7.74], [2.414, 8.562, 11.666], [9.028, 3.075, 6.482], [8.529, 2.943, 15.196], [9.855, 4.551, 9.777], [8.937, 9.77, 5.995], [0.146, 7.453, 11.44], [9.098, 7.178, 5.368], [3.725, 9.862, 5.389], [1.899, 6.135, 6.888], [10.243, 1.833, 10.333], [8.52, 4.809, 8.851], [10.486, 7.291, 15.085], [2.922, 4.879, 6.649], [5.168, 9.394, 6.013], [10.449, 7.977, 7.36], [8.598, 1.979, 16.494], [0.84, 8.941, 5.126], [6.594, 8.807, 9.477], [6.283, 0.919, 10.159], [9.918, 0.008, 12.296], [0.267, 3.39, 10.534], [6.382, 10.398, 5.58], [2.355, 1.893, 7.841], [1.245, 8.327, 10.581], [5.231, 2.302, 12.28], [9.161, 9.489, 13.281], [8.192, 1.866, 5.786], [4.942, 1.449, 10.937], [2.261, 3.598, 5.857], [1.612, 7.422, 9.283], [8.988, 4.465, 5.631], [9.12, 7.094, 11.597], [7.311, 5.724, 11.035], [3.916, 2.428, 23.449], [1.502, 0.679, 20.214], [2.627, 4.181, 23.819], [5.456, 4.245, 18.408], [1.251, 4.18, 22.349], [0.129, 9.43, 22.052], [7.908, 5.923, 21.858], [7.903, 9.425, 21.858], [1.321, 2.342, 18.238], [3.913, 9.428, 23.449], [3.426, 4.145, 15.373], [5.382, 5.929, 22.051], [5.067, 7.678, 23.87], [6.728, 4.338, 20.154], [2.655, 9.428, 21.866], [5.678, 0.541, 18.383], [9.308, 7.584, 20.041], [0.108, 4.305, 18.403], [6.728, 0.471, 20.171], [7.873, 7.677, 23.81], [9.217, 0.863, 19.81], [1.624, 9.611, 18.154], [1.25, 7.681, 22.351], [1.58, 7.702, 20.174], [2.622, 0.678, 23.82], [2.888, 9.445, 19.732], [9.49, 9.342, 18.309], [3.919, 5.928, 23.447], [6.72, 9.235, 18.207], [6.502, 4.18, 22.344], [9.263, 4.186, 19.96], [10.314, 7.681, 23.874], [5.069, 4.179, 23.871], [2.625, 7.681, 23.822], [3.988, 4.178, 19.956], [4.036, 0.675, 19.677], [9.162, 9.428, 23.442], [2.659, 5.932, 21.865], [0.131, 2.431, 22.053], [5.378, 9.431, 22.054], [4.022, 7.775, 19.398], [9.163, 2.43, 23.442], [5.09, 7.675, 17.538], [2.478, 2.731, 16.434], [5.065, 0.68, 23.873], [2.839, 2.457, 19.731], [7.872, 0.681, 23.807], [10.312, 0.679, 23.871], [0.167, 0.566, 18.508], [6.817, 7.667, 20.29], [7.874, 4.182, 23.819], [4.034, 5.711, 17.873], [6.495, 0.68, 22.341], [7.905, 2.437, 21.858], [8.054, 9.262, 19.826], [0.134, 5.931, 22.058], [10.316, 4.178, 23.873], [2.62, 1.126, 15.424], [1.248, 0.68, 22.349], [9.163, 5.927, 23.444], [6.468, 7.634, 15.91], [4.34, 9.683, 17.434], [6.497, 7.68, 22.341], [0.432, 7.951, 16.485], [2.894, 5.948, 19.682], [6.21, 4.09, 16.526], [6.352, 2.422, 18.673], [2.657, 2.426, 21.867], [8.036, 6.009, 19.729], [5.379, 2.431, 22.053], [8.034, 2.548, 19.776], [1.465, 4.191, 20.086], [9.095, 6.451, 15.118], [8.219, 9.316, 16.292], [10.125, 4.317, 14.091], [1.497, 5.929, 18.17], [2.468, 9.442, 15.865], [0.886, 4.068, 16.347], [5.561, 3.421, 14.328], [3.616, 7.475, 16.109], [7.266, 1.011, 16.746], [7.313, 5.74, 16.137], [6.596, 6.112, 18.148], [0.302, 3.682, 12.113], [6.243, 7.287, 13.431], [1.167, 6.297, 14.611], [3.904, 2.658, 17.865], [0.187, 7.618, 18.561], [9.357, 5.91, 18.036], [8.989, 2.877, 17.851], [4.818, 8.444, 12.742], [2.515, 5.785, 16.208]]}, "structure_after_r2SCAN": {"cell_angstrom": [10.5, 10.5, 29.0], "elements": "O O O O O O O O Si O Si O O O Si O Si O O Si O Si O O Si Si Si O O O Si O O O Si O Si O O O Si O O O O O O O O Si Si Si Si O Si O O O O Si O O Si O Si O Si O O O Si Si Hf O O Hf Hf O O O O Hf O O O O O Hf O Hf O O O O Hf O O Hf O Hf O Hf O O O O O O Hf O O O O Hf Hf Hf O Hf O O Hf O O O Hf O Hf O O O Hf Hf O O Hf O Hf O O O Hf O Hf O O La La O La O La O O Sc O O Sc O O Sc O O O Sc", "tags": "00101010110110110010100000011110010101010110100010100010111100111010101121212222121221211112112121121212221122221211212211212212212211211112121111111111111111111111", "positions_angstrom": [[5.346, 7.885, 5.445], [6.791, 5.822, 5.846], [8.634, 10.173, 9.982], [0.037, 2.566, 6.661], [8.201, 8.454, 12.238], [3.437, 4.273, 8.08], [8.198, 6.935, 10.068], [1.665, 0.792, 5.693], [3.935, 8.989, 11.377], [7.219, 4.636, 9.841], [1.586, 2.216, 6.455], [5.864, 6.337, 11.5], [0.674, 9.846, 10.105], [2.336, 8.826, 7.191], [7.164, 10.332, 9.319], [1.752, 3.461, 9.907], [7.77, 0.373, 6.294], [4.191, 5.452, 5.822], [6.064, 5.544, 14.123], [1.474, 7.513, 7.668], [4.006, 0.088, 11.146], [8.383, 5.905, 6.115], [7.542, 0.557, 7.889], [5.347, 9.317, 7.642], [9.937, 8.491, 5.905], [5.214, 8.133, 8.756], [2.143, 9.734, 5.83], [8.381, 5.881, 12.156], [7.564, 10.399, 13.784], [4.15, 8.19, 9.938], [9.966, 0.349, 10.543], [5.153, 6.782, 7.841], [8.458, 3.424, 7.98], [8.847, 1.092, 16.242], [2.932, 2.97, 8.895], [4.127, 2.317, 9.742], [5.375, 6.476, 6.244], [9.851, 9.046, 14.109], [8.534, 5.994, 7.74], [2.367, 8.578, 11.641], [9.028, 3.075, 6.482], [7.604, 3.179, 14.885], [9.879, 4.596, 9.737], [8.937, 9.77, 5.995], [0.043, 7.563, 11.361], [9.098, 7.178, 5.368], [3.725, 9.862, 5.389], [1.899, 6.135, 6.888], [10.19, 1.867, 10.078], [8.52, 4.809, 8.851], [9.602, 7.563, 14.831], [2.922, 4.879, 6.649], [5.168, 9.394, 6.013], [10.449, 7.977, 7.36], [7.61, 2.199, 16.166], [0.84, 8.941, 5.126], [6.572, 8.795, 9.486], [6.288, 0.882, 10.184], [9.772, 0.249, 12.175], [0.234, 3.377, 10.459], [6.382, 10.398, 5.58], [2.355, 1.893, 7.841], [1.206, 8.375, 10.545], [5.123, 2.298, 12.219], [8.803, 9.788, 13.038], [8.192, 1.866, 5.786], [4.908, 1.434, 10.877], [2.261, 3.598, 5.857], [1.585, 7.434, 9.28], [8.988, 4.465, 5.631], [8.997, 7.284, 11.423], [7.197, 5.854, 10.864], [2.893, 2.639, 23.139], [0.456, 0.886, 19.893], [1.604, 4.392, 23.509], [4.439, 4.459, 18.146], [0.227, 4.391, 22.039], [-0.895, 9.641, 21.742], [6.885, 6.134, 21.548], [6.879, 9.636, 21.548], [0.319, 2.547, 17.916], [2.889, 9.639, 23.14], [2.488, 4.427, 15.18], [4.358, 6.14, 21.741], [4.044, 7.889, 23.56], [5.706, 4.529, 19.868], [1.631, 9.639, 21.556], [4.564, 0.814, 18.18], [8.282, 7.781, 19.663], [-0.906, 4.48, 18.092], [5.699, 0.701, 19.886], [6.849, 7.888, 23.5], [8.174, 1.025, 19.48], [0.532, 9.795, 17.87], [0.226, 7.892, 22.041], [0.547, 7.935, 19.865], [1.598, 0.889, 23.511], [1.884, 9.646, 19.391], [8.426, 9.522, 17.889], [2.895, 6.139, 23.137], [5.643, 9.536, 17.897], [5.478, 4.391, 22.034], [8.242, 4.407, 19.649], [9.29, 7.892, 23.564], [4.045, 4.39, 23.562], [1.601, 7.892, 23.512], [2.945, 4.376, 19.656], [3.009, 0.896, 19.518], [8.138, 9.639, 23.132], [1.635, 6.143, 21.556], [-0.893, 2.642, 21.743], [4.354, 9.641, 21.744], [2.993, 7.931, 19.171], [8.14, 2.64, 23.132], [4.067, 7.867, 17.281], [1.565, 2.989, 16.146], [4.041, 0.89, 23.564], [1.789, 2.653, 19.452], [6.848, 0.892, 23.497], [9.288, 0.89, 23.561], [-0.876, 0.771, 18.175], [5.8, 7.901, 19.982], [6.851, 4.393, 23.51], [2.99, 5.921, 17.586], [5.471, 0.891, 22.032], [6.882, 2.648, 21.549], [7.011, 9.482, 19.478], [-0.89, 6.142, 21.748], [9.292, 4.389, 23.563], [1.636, 1.386, 15.137], [0.224, 0.891, 22.039], [8.139, 6.138, 23.135], [5.511, 7.767, 15.752], [3.182, 9.871, 17.373], [5.474, 7.891, 22.031], [-0.188, 7.868, 16.244], [1.868, 6.153, 19.408], [5.334, 4.363, 16.345], [5.376, 2.638, 18.374], [1.633, 2.637, 21.557], [7.008, 6.213, 19.434], [4.355, 2.641, 21.743], [7.031, 2.753, 19.476], [0.418, 4.341, 19.813], [8.014, 7.288, 14.866], [7.075, 9.627, 15.889], [9.427, 4.311, 13.757], [0.436, 6.086, 17.957], [1.478, 9.687, 15.581], [-0.091, 4.27, 16.057], [5.048, 3.547, 14.164], [2.643, 7.72, 15.821], [6.207, 1.332, 16.294], [6.534, 5.995, 16.1], [5.516, 6.338, 17.967], [0.095, 3.562, 12.05], [6.189, 7.306, 13.246], [0.024, 6.391, 14.223], [2.96, 2.75, 17.611], [-0.791, 7.859, 18.254], [8.205, 6.017, 17.594], [8.002, 3.034, 17.559], [4.808, 8.548, 12.643], [1.484, 6.062, 15.948]]}, "run_times": ["melt and quench of 2 cells with the learned potential PET-MAD, 64 runs (164 atoms): 2,180 to 5,998 s each on 4 vCPUs (AMD EPYC, Intel Xeon).", "r²SCAN relaxation, 128 runs (164 atoms): 141 to 934 s each on 16 vCPUs (AMD EPYC, Intel Xeon).", "HSE06 single point, 4 runs (164 atoms): 595 to 769 s each on 16 vCPUs (AMD EPYC, Intel Xeon)."]}